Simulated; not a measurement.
{"formula": "Na2ZnSiO4", "space_group": "Pc", "property": "Seebeck coefficient against doping and temperature", "of": {"carriers": "electrons"}, "method": {"name": "Boltzmann equation at a constant relaxation time, on HSE06's bands with spin–orbit coupling, as our own script fitted them to its levels and r²SCAN's", "program": "The DFT code and BoltzTraP2 26.3.1", "known_error": "In our only tests with gaps over 1 eV in r²SCAN, on three oxides and TiCoSb, whose gaps reach 2.2 eV, it fell short of all 14 measured coefficients, typically by a third."}, "notes": ["BoltzTraP2 interpolated the bands from 209 k-points that symmetry leaves distinct, and misses further points near the edges by about 2 meV.", "Each mass is that of one parabolic band with as many electrons and the same conductivity or Seebeck coefficient.", "The values without an axis are for grains of all orientations side by side. In so low a symmetry the axes are the conductivity's principal ones, which are found anew at each doping and temperature.", "While one sign of carrier conducts, the coefficient depends on how the relaxation time changes with energy, and not on its length. The second set of values has scattering in proportion to the density of states, which in doped crystals missed measurements by more, nearly always falling short, and sometimes had the wrong sign.", "The highest power factor is sought among the dopings of 10¹⁷ to 10²¹ per cm³ that give the coefficient the carriers' own sign, and leave the Fermi level within 0.5 eV of the gap.", "Doping only moves the Fermi level in the static crystal's bands, which is crude at 10²¹ per cm³. Phonon drag and polarons are left out, and whether the crystal can be so doped or so heated isn't calculated.", "The remaining notes are on the crystal's structure and ground state.", "The gap in r²SCAN is typically 20 to 30% too narrow, by our tests."], "caution": "Some of these results are doubtful; see the notes after them.", "values": {"net_doping_per_cm3": [1e+18, 1e+19, 1e+20, 1e+21], "seebeck_coefficient_microvolt_per_K": {"300 K": [-388, -199, -60, null], "600 K": [-478, -282, -112, null], "900 K": [-530, -334, -152, null]}, "seebeck_coefficient_with_scattering_by_density_of_states_microvolt_per_K": {"300 K": [-339, -158, -39, null], "600 K": [-430, -237, -78, null], "900 K": [-482, -286, -112, null]}, "seebeck_coefficient_by_axis_microvolt_per_K": {"best conducting": {"300 K": [-388, -199, -60, null], "600 K": [-478, -282, -112, null], "900 K": [-530, -334, -152, null]}, "second": {"300 K": [-388, -199, -60, null], "600 K": [-477, -282, -112, null], "900 K": [-530, -334, -152, null]}, "third": {"300 K": [-388, -199, -60, null], "600 K": [-477, -282, -112, null], "900 K": [-530, -334, -152, null]}}, "conductivity_over_relaxation_time_1e18_per_ohm_m_s": {"300 K": [0.063, 0.63, 6.1, null], "600 K": [0.062, 0.62, 6.0, null], "900 K": [0.061, 0.61, 5.9, null]}, "conductivity_over_relaxation_time_by_axis_1e18_per_ohm_m_s": {"best conducting": {"300 K": [0.065, 0.65, 6.3, null], "600 K": [0.064, 0.64, 6.2, null], "900 K": [0.062, 0.62, 6.1, null]}, "second": {"300 K": [0.063, 0.62, 6.0, null], "600 K": [0.062, 0.61, 6.0, null], "900 K": [0.06, 0.6, 5.9, null]}, "third": {"300 K": [0.062, 0.62, 6.0, null], "600 K": [0.061, 0.61, 5.9, null], "900 K": [0.06, 0.6, 5.8, null]}}, "fermi_level_above_the_conduction_band_bottom_eV": {"300 K": [-0.05, 0.02, 0.17, null], "600 K": [-0.16, -0.03, 0.16, null], "900 K": [-0.28, -0.1, 0.14, null]}, "conductivity_mass_in_electron_masses": {"300 K": [0.45, 0.45, 0.46, null], "600 K": [0.45, 0.45, 0.47, null], "900 K": [0.46, 0.46, 0.48, null]}, "seebeck_mass_in_electron_masses": {"300 K": [0.44, 0.44, 0.44, null], "600 K": [0.44, 0.44, 0.44, null], "900 K": [0.44, 0.44, 0.45, null]}, "highest_power_factor_over_relaxation_time_1e10_W_per_m_K2_s": {"300 K": 2.8, "600 K": 7.7, "900 K": 14}, "doping_at_that_power_factor_per_cm3": {"300 K": 3e+19, "600 K": 7e+19, "900 K": 1e+20}, "seebeck_coefficient_at_that_power_factor_microvolt_per_K": {"300 K": -130, "600 K": -136, "900 K": -134}, "gap_of_these_bands_eV": 5.11}, "structure": {"cell": {"a": 5.234, "b": 5.447, "c": 8.751, "beta": 126.93}, "sites": [["Na", "2a", 0, 0.1836, 0], ["Na", "2a", 0.2597, 0.3223, 0.7552], ["Zn", "2a", 0.496, 0.188, 0.5058], ["Si", "2a", 0.7392, 0.3128, 0.2532], ["O", "2a", 0.0711, 0.2092, 0.4471], ["O", "2a", 0.4563, 0.2896, 0.28], ["O", "2a", 0.6291, 0.1584, 0.0613], ["O", "2a", 0.7904, 0.3976, 0.7258]], "relaxed_in": "r²SCAN", "starting_structure": "a measured one from the Crystallography Open Database"}, "ground_state": {"method": "r²SCAN", "program": "dft", "energy_above_hull_meV_per_atom": 0, "magnetic_order": "none"}, "notes_on_the_results": {"notes": ["The bands are r²SCAN's, corrected by a fit to HSE06's own levels at 41 k-points. Near the edges the fit misses a point that is left out of it by about 3 meV, on average.", "The bands have a gap of 5.11 eV, against a gap of 3.88 eV in r²SCAN with spin–orbit coupling.", "Within 0.3 eV of their bottom, the conduction bands have minima at Γ (one valley).", "A null Seebeck coefficient at one doping is where the Fermi level would lie over 0.5 eV beyond the gap, which wasn't calculated."]}, "run_times": {"this_property": ["r²SCAN+SOC single point with band energies, 6 runs (16 atoms, 54 k-points): from 8 s (bands at 4 k-points) to 51 s (bands at 63 k-points) on 16 vCPUs, summing to 2.4 min.", "Gaussian-process model of a hybrid's correction to the bands, 3 runs: 3 to 4 s each on 4 vCPUs (AMD EPYC), summing to 10 s.", "HSE06+SOC single point with band energies, 2 runs (16 atoms, 24 k-points, light settings): 98 s (bands at 12 k-points) and 5.2 min (bands at 18 k-points) on 16 vCPUs.", "BoltzTraP2, band interpolation and Boltzmann transport (16 atoms, 20 bands, 209 irreducible k-points): 9 s on 4 vCPUs (AMD EPYC).", "BoltzTraP2, band interpolation and search for valleys (16 atoms, 20 bands, 209 irreducible k-points): 6 s on 4 vCPUs (AMD EPYC).", "Together these used 2.5 vCPU-hours."]}}